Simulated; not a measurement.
{"property": "binding energies and charge levels of a defect pair", "host": "β-Ga₂O₃", "formula": "Ga2O3", "space_group": "C2/m", "defect": "Ca on a site of Ga next to In on a site of Ga", "symbol": "Ca_Ga–In_Ga", "method": "The defects' values and the gaps are calculated by DFT, and not measured. The main ones are the hybrid HSE06's, with PBE0's and r²SCAN's beside them where those were obtained. The program is the DFT code, a plane-wave PAW code, at 420 eV, with one mean-value k-point in each supercell. In every functional the cell is held at r²SCAN's lattice, and the host's sites and the distances between them are r²SCAN's. At each charge r²SCAN relaxed many starts in the small cell (sites, bonds made or broken, spins and random moves), and the best of those in the main cell. HSE06 then relaxed the best few at the charges that might be stable, with further starts where a carrier might settle on one atom. PBE0, whose gap is wider, relaxed HSE06's lowest states again. Charged cells have Kumagai and Oba's correction (Phys. Rev. B 89, 195205), by our own code, with the static permittivity. Band edges are the perfect crystal's in the same functional, a hybrid's from a coarse mesh plus r²SCAN's change to a fine one, and they aren't shifted to the measured gap. As a check of the size, r²SCAN's lowest structures were relaxed again in the large cell. There is no spin–orbit coupling, dispersion term or vibrational energy. Each run's spin is collinear and fixed. Open shells with no net spin were tried only on dangling bonds in a covalent crystal, or where some moments had turned over by themselves. Holes on separate anions were mostly tried only with parallel spins, so their net spin is undecided.", "known_error": "Against 60 measured levels of pairs, most of them in Si and none a deep one in an oxide, this method's HSE06 missed by 0.09 eV on average and by at most 0.42, so close levels or spins may be in the wrong order, and 14 of the 60 came out metastable or at or beyond a band's edge. Against 18 measured binding energies HSE06 missed by 0.21 eV on average and by at most 0.74, nearly always binding too strongly. Other functionals' values weren't checked against measurements. Levels in wide-gap oxides and nitrides are probably less sure, since they move with the share of exact exchange. The large cell moved about 95% of r²SCAN's levels and bindings by 0.09 eV or less, though it tends to move a layered host's further. Searching 61 defects again, with three times the random moves, found a lower state in HSE06 for 5 of them, by 0.2 to 0.5 eV, and at 7 of 183 stable charges.", "definitions": "The two parts are nearest neighbours of their kinds of site, and an interstitial lies beside its partner or on an atom beside it. A binding energy is the separate parts' energy less the pair's, so it's positive where they attract. At a fixed charge the parts share it in the cheapest way that their counted states allow, which may leave a hole (h⁺) or an electron (e⁻) to the crystal. At a given Fermi level each has its own stable charge, and electrons come and go at that level. A neutral defect is the lowest of its neutral state and its charged ones with their carriers given to the crystal, at the band's edge or self-trapped. Each charge has the lowest sites, shape and spin that were found for it, so a level may join states on unlike sites. Levels are thermodynamic. Stable charges, structures and unlabelled values are HSE06's. A level at or just beyond an edge is of a localised state, and may lie inside the real gap, above all where HSE06's is too narrow. Another functional's values are for the same charges, from its own valence band, and may lie outside its own gap. They're left out where no such state was obtained in it, or its lowest isn't counted. A state isn't counted if a carrier has over 30% of its weight spread on the far half of the atoms, so shallow, hydrogen-like levels are missing, and such a donor or acceptor shows as charged across the gap. Nor is one in which the host breaks down at an extreme charge, by joining its anions with more holes than the parts bring or by further atoms leaving their sites, though most that have a milder charge's shape do count, as do most pairs with v_O at +2. Such states weren't searched in full. A state's energy is its cell's less the perfect cell's, with its electrons exchanged at the valence band's top and no reservoir for its atoms. Its nearest atoms are in Å from its middle. An atom's moment is the spin in its share of the cell, which can be a neighbour's dangling bond's. A small v is a vacancy.", "band_gap_eV": {"HSE06": 4.18, "PBE0": 4.9, "r2SCAN": 3.03}, "binding_energies": {"at_fixed_charge": [{"reaction": "Ca_Ga(+1) + In_Ga(0) → Ca_Ga–In_Ga(+1)", "binding_eV": {"HSE06": 0.05, "PBE0": 0.06}}, {"reaction": "Ca_Ga(0) + In_Ga(0) → Ca_Ga–In_Ga(0)", "binding_eV": {"HSE06": 0.03, "PBE0": 0.03, "r2SCAN": 0.01, "r2SCAN_in_the_large_cell": 0.03}}, {"reaction": "Ca_Ga(-1) + In_Ga(0) → Ca_Ga–In_Ga(-1)", "binding_eV": {"HSE06": 0.02, "PBE0": 0.02, "r2SCAN": 0.02, "r2SCAN_in_the_large_cell": 0.03}}], "by_fermi_level_in_HSE06": [{"fermi_level": "the host's own trapped hole's", "reaction": "Ca_Ga(+1) + In_Ga(0) → Ca_Ga–In_Ga(+1)", "binding_eV": {"HSE06": 0.05}}, {"fermi_level": "mid-gap", "reaction": "Ca_Ga(-1) + In_Ga(0) → Ca_Ga–In_Ga(-1)", "binding_eV": {"HSE06": 0.02}}, {"fermi_level": "the conduction band's bottom", "reaction": "Ca_Ga(-1) + In_Ga(0) → Ca_Ga–In_Ga(-1)", "binding_eV": {"HSE06": 0.02}}], "between_neutral_defects_in_HSE06": {"binding_eV": {"HSE06": 0.03}, "with_their_carriers_in_the_crystal": []}}, "stable_charges_in_HSE06": [1, 0, -1], "charge_transition_levels": [{"transition": "(+1/0)", "above_valence_band_eV": {"HSE06": 0.47, "PBE0": 0.85}, "below_conduction_band_in_HSE06_eV": 3.72}, {"transition": "(0/-1)", "above_valence_band_eV": {"HSE06": 0.78, "PBE0": 1.16, "r2SCAN": 0.19, "r2SCAN_in_the_large_cell": 0.21}, "below_conduction_band_in_HSE06_eV": 3.41}], "parts_alone": {"Ca_Ga": {"stable_charges_in_HSE06": [1, 0, -1], "charge_transition_levels": [{"transition": "(+1/0)", "above_valence_band_eV": {"HSE06": 0.45, "PBE0": 0.83, "r2SCAN": -0.67, "r2SCAN_in_the_large_cell": -0.66}, "below_conduction_band_in_HSE06_eV": 3.74}, {"transition": "(0/-1)", "above_valence_band_eV": {"HSE06": 0.77, "PBE0": 1.15, "r2SCAN": 0.2, "r2SCAN_in_the_large_cell": 0.21}, "below_conduction_band_in_HSE06_eV": 3.42}]}, "In_Ga": {"stable_charges_in_HSE06": [0], "charge_transition_levels": []}}, "states": [{"method": "HSE06", "charge": 1, "stable_for_fermi_levels_eV": [0.0, 0.47], "net_spin_μB": 2, "structure": "One Ca lies on a 6-fold site of Ga, with 6 O at 2.13 to 2.32 Å. One In lies on a 6-fold site of Ga, with 6 O at 2.07 to 2.22 Å. Those two atoms are 3.20 Å apart. Its largest moments, in μB, are 0.86 on O and 0.84 on O.", "energy_eV": {"HSE06": 149.315}, "of_which_Kumagai_Oba_correction_eV": 0.231, "nearest_atoms": ["Ca -0.90 -0.77 -1.08", "In 0.90 0.77 1.08", "O 2.94 0.76 1.44", "O 0.51 2.45 2.26", "O 0.46 -0.90 2.27", "O -2.99 -0.74 -1.49", "O -1.11 0.98 0.35", "O 1.20 -0.87 -0.33", "O 1.02 2.40 -0.42", "O -0.99 -2.47 0.42", "O -0.47 -2.60 -2.41", "O -0.47 1.07 -2.41"], "next_state_found": {"method": "HSE06", "higher_by_eV": {"HSE06": 1.06}, "net_spin_μB": 0, "structure": "One Ca lies on a 6-fold site of Ga, with 6 O at 2.16 to 2.32 Å. One In lies on a 6-fold site of Ga, with 6 O at 2.08 to 2.21 Å. Those two atoms are 3.22 Å apart."}}, {"method": "HSE06", "charge": 0, "stable_for_fermi_levels_eV": [0.47, 0.78], "net_spin_μB": 1, "structure": "One Ca lies on a 6-fold site of Ga, with 6 O at 2.14 to 2.32 Å. One In lies on a 6-fold site of Ga, with 6 O at 2.08 to 2.21 Å. Those two atoms are 3.19 Å apart. Its largest moments, in μB, are 0.85 on O.", "energy_eV": {"HSE06": 149.78}, "of_which_Kumagai_Oba_correction_eV": 0, "nearest_atoms": ["Ca -0.89 -0.75 -1.09", "In 0.89 0.75 1.09", "O 2.93 0.74 1.47", "O 0.51 2.43 2.30", "O 0.47 -0.92 2.30", "O -1.11 0.95 0.40", "O -3.00 -0.77 -1.44", "O 1.20 -0.92 -0.29", "O -0.38 1.01 -2.29", "O 1.04 2.40 -0.36", "O -0.46 -2.62 -2.39", "O -0.99 -2.49 0.44"], "next_state_found": {"method": "HSE06", "higher_by_eV": {"HSE06": 0.05}, "net_spin_μB": 1, "structure": "One Ca lies on a 6-fold site of Ga, with 6 O at 2.17 to 2.32 Å. One In lies on a 6-fold site of Ga, with 6 O at 2.08 to 2.21 Å. Those two atoms are 3.22 Å apart. Its largest moments, in μB, are 0.63 on O and 0.31 on O."}}, {"method": "HSE06", "charge": -1, "stable_for_fermi_levels_eV": [0.78, 4.18], "net_spin_μB": 0, "structure": "One Ca lies on a 6-fold site of Ga, with 6 O at 2.15 to 2.32 Å. One In lies on a 6-fold site of Ga, with 6 O at 2.08 to 2.22 Å. Those two atoms are 3.23 Å apart.", "energy_eV": {"HSE06": 150.556}, "of_which_Kumagai_Oba_correction_eV": 0.058, "nearest_atoms": ["Ca -0.88 -0.77 -1.11", "In 0.88 0.77 1.11", "O 2.93 0.77 1.48", "O 0.51 2.45 2.32", "O 0.46 -0.91 2.32", "O -1.11 0.96 0.41", "O -3.01 -0.75 -1.41", "O 1.21 -0.88 -0.25", "O -0.39 -2.55 -2.29", "O -0.38 1.03 -2.29", "O 1.04 2.42 -0.35", "O -0.99 -2.47 0.47"], "next_state_found": {"method": "HSE06", "higher_by_eV": {"HSE06": 0.08}, "net_spin_μB": 0, "structure": "One In lies on a 6-fold site of Ga, with 6 O at 2.05 to 2.19 Å. One Ca lies on a 6-fold site of Ga, with 6 O at 2.16 to 2.31 Å. Those two atoms are 3.11 Å apart."}}], "search": {"charges_tried": [-3, -2, -1, 0, 1, 2], "r2SCAN_relaxations_in_the_small_cell": 311, "r2SCAN_relaxations_in_the_main_cell": 24, "HSE06_relaxations": 21}, "host_crystal": {"lattice": "relaxed in r²SCAN", "primitive_cell_Å": ["0.0000 3.0389 0.0000", "-1.3883 0.0000 5.6397", "6.1273 -1.5195 0.0024"], "atoms_Å": ["Ga 0.7000 0.0000 1.6630", "Ga 4.0390 1.5195 3.9792", "Ga 3.9246 0.0000 1.0480", "Ga 0.8144 1.5195 4.5941", "O 1.1667 0.0000 3.4363", "O 3.5723 1.5195 2.2059", "O 2.0360 0.0000 0.3591", "O 2.7030 1.5195 5.2830", "O 5.0319 0.0000 4.2674", "O -0.2929 1.5195 1.3748"], "static_permittivity_in_r2SCAN_xx_yy_zz": [10.2, 10.4, 12.2], "supercells": {"small": {"atoms": 80, "nearest_image_Å": 9.5}, "main": {"atoms": 170, "nearest_image_Å": 12.6, "matrix": [[-2, -2, -1], [-4, 1, 0], [1, -1, -2]], "k_point": [0.23, -0.188, -0.083]}, "large": {"atoms": 340, "nearest_image_Å": 16.3}}}, "notes_on_the_results": {"notes_with_values_in_HSE06_unless_they_name_another_method": ["In HSE06 the host traps a hole by itself, 0.24 eV from the band's edge, so a further one that a defect holds no more than 0.05 eV deeper isn't counted."]}, "run_times": ["search of many r²SCAN relaxations, four at a time, in the small cell, 8 runs (80 atoms): 617 to 1,174 s each on 16 vCPUs (AMD EPYC).", "r²SCAN relaxation, in the main cell, 25 runs: 52 to 410 s each on 8 vCPUs (AMD EPYC).", "HSE06 band edges, in the primitive cell (10 atoms): 16 s on 32 vCPUs (AMD EPYC).", "r²SCAN band edges, in the primitive cell, 2 runs (10 atoms): 4 to 44 s each on 32 vCPUs (AMD EPYC).", "HSE06 relaxation, in the main cell, 22 runs: 7 to 30 s each on one H100.", "r²SCAN relaxation, in the large cell: 58 s on 32 vCPUs (AMD EPYC).", "r²SCAN relaxation, in the large cell, 4 runs: 7 to 17 s each on one H100.", "PBE0 relaxation, in the main cell, 5 runs: 6 to 12 s each on one H100.", "PBE0 band edges, in the primitive cell (10 atoms): 13 s on 32 vCPUs (AMD EPYC)."]}